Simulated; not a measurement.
{"formula": "LaYAlSi", "space_group": "Amm2", "property": "magnetic moments under pressure", "method": {"name": "r²SCAN, from cells of slightly less and more volume with the shape and atoms relaxed, at 0 K", "program": "dft", "known_error": "In our tests of r²SCAN on three strongly magnetic metals, the net moment's fall with pressure was within 12% of the measured one in two of them, but three times too small in YFe₂, and in 29 crystals whose d ln m/d ln V was 1 or more, another meta-GGA found no magnetic order in half, and typically differed by a factor of two in the rest."}, "caution": "The crystal's structure or ground state is in some doubt; see the notes after the results.", "structure": {"cell": {"a": 4.068, "b": 4.472, "c": 11.273}, "sites": [["La", "2a", 0, 0, 0], ["Y", "2b", 0.5, 0, 0.2822], ["Al", "2b", 0.5, 0, 0.5814], ["Si", "2a", 0, 0, 0.718]], "relaxed_in": "r²SCAN", "starting_structure": "a calculated one from the Alexandria database"}, "values": {"log_moment_slope_with_log_volume": 2.17, "hydrostatic_bulk_modulus_GPa": 65.9}, "ground_state": {"method": "r²SCAN", "program": "dft", "energy_above_hull_meV_per_atom": 32, "magnetic_order": "ferromagnetic", "kind_of_order_is_decided_in_this_method": false}, "notes_on_the_results": {"notes": ["With 2% less and more volume (steps of 0.02 in ln V), and the shape and atoms relaxed, in the same magnetic order, the pressure changes by +1.37 and −1.27 GPa, which is a bulk modulus of 65.9 GPa. Each 1% of volume changes a by 0.34%, b by 0.36% and c by 0.30%.", "The integral of the spin density's size, which is 0.15 μB per atom, changes by −4.03% when squeezed and by +4.64% when stretched, so d ln m/d ln V is 2.17. The net moment changes by −0.023 and +0.026 μB per formula unit.", "The remaining notes are on the crystal's structure and ground state.", "The magnetic order is undecided, since a rougher run with opposed spins, which are slight within the atomic spheres, ended near or below parallel spins and wasn't followed up. DFT often gives a metal weak moments that the real one lacks, so this one's may not be real."]}, "run_times": {"this_property": ["r²SCAN relaxation in a fixed cell, 8 runs (4 atoms, 2,048 k-points, spin-polarised): from 32 s (1 step) to 59 s (4 steps) on 16 vCPUs (AMD EPYC), summing to 5.8 min."]}}